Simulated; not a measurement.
{"formula": "C17H19NO3", "space_group": "P2_1", "property": "relaxed structure and formation energy", "method": {"name": "r²SCAN+rVV10", "program": "dft", "known_error": "On molecular and organic crystals with hydrogen in our tests, none with a Hubbard U, it put 14 formation energies 0.1 eV per atom below their measured enthalpies, and made volumes 5% too small, on average. Its competing phases and elements may have used any of our builds. Put on one zero, their energies agreed within 0.13 meV per atom in nine of ten, but about one magnetic run in fifty ended in another state."}, "notes": ["The hull is built from a list of measured and predicted phases of these elements, in the same method. Most of those were relaxed by a learned potential and then loosely by DFT, which in a few left the potential's cell as it was.", "The formation energy leaves out zero-point energy, which matters with so much hydrogen, and in our tests those of compounds rich in N–H bonds lay 0.06 to 0.19 eV per atom below their measured enthalpies.", "The cohesive energy is relative to free atoms, and not to free molecules.", "An organic compound can lie far above the hull and still keep, since its bonds change only over high barriers.", "The groups are judged by their atoms' distances, and leave out bonds to metals.", "A label such as C1 counts that element's sites, in the structure's order.", "The formation energy is relative to graphite, H₂ molecules, O₂ molecules and N₂ molecules.", "Our list of phases has no other structure of this formula, so none was compared.", "In a crystal of molecules, the gap in r²SCAN+rVV10 was typically 35 to 45% narrower than by G₀W₀ in our tests."], "structure": {"cell": {"a": 9.866, "b": 6.352, "c": 11.475, "beta": 104.09}, "sites": [["C", "2a", -0.0041, 0, 0.3745], ["C", "2a", -0.0043, 0.8999, 0.72], ["C", "2a", 0.1112, 0.2576, 0.2786], ["C", "2a", 0.1065, 0.0563, 0.3255], ["C", "2a", 0.1107, 0.6424, 0.6213], ["C", "2a", 0.1058, 0.8429, 0.6704], ["C", "2a", 0.1232, 0.8433, 0.0494], ["C", "2a", 0.2097, 0.4879, 0.9459], ["C", "2a", 0.2233, 0.5812, 0.5601], ["C", "2a", 0.242, 0.2908, 0.9027], ["C", "2a", 0.2781, 0.5583, 0.0585], ["C", "2a", 0.3404, 0.1639, 0.9736], ["C", "2a", 0.3529, 0.4799, 0.6413], ["C", "2a", 0.3872, 0.4359, 0.1348], ["C", "2a", 0.4121, 0.2316, 0.0899], ["C", "2a", 0.4459, 0.3882, 0.5633], ["C", "2a", 0.5013, 0.088, 0.1657], ["H", "2a", -0.0066, 0.8445, 0.4132], ["H", "2a", -0.0093, 0.0575, 0.7554], ["H", "2a", 0.0335, 0.74, 0.0465], ["H", "2a", 0.1156, 0.9827, 0.1022], ["H", "2a", 0.1241, 0.8904, 0.9581], ["H", "2a", 0.1291, 0.5831, 0.8889], ["H", "2a", 0.1987, 0.3044, 0.2428], ["H", "2a", 0.1806, 0.4689, 0.4884], ["H", "2a", 0.191, 0.9466, 0.326], ["H", "2a", 0.1872, 0.9563, 0.6665], ["H", "2a", 0.1856, 0.2411, 0.814], ["H", "2a", 0.258, 0.7181, 0.5168], ["H", "2a", 0.3244, 0.3529, 0.6952], ["H", "2a", 0.3635, 0.009, 0.9435], ["H", "2a", 0.3886, 0.2528, 0.5149], ["H", "2a", 0.4241, 0.7194, 0.3147], ["H", "2a", 0.4479, 0.7846, 0.6988], ["H", "2a", 0.4558, 0.5051, 0.4959], ["H", "2a", 0.4872, 0.4294, 0.8661], ["O", "2a", 0.2496, 0.7414, 0.1085], ["O", "2a", 0.4193, 0.8349, 0.3713], ["O", "2a", 0.4544, 0.503, 0.2379], ["N", "2a", 0.4291, 0.6338, 0.7252]], "relaxed_in": "r²SCAN+rVV10", "before_relaxation": {"source": "a measured one from the Crystallography Open Database", "space_group": "P2_1", "cell": {"a": 9.774, "b": 6.516, "c": 11.953, "beta": 105.73}, "sites": [["C", "2a", 0.0001, 0, 0.3754], ["C", "2a", 0.0114, 0.8887, 0.721], ["C", "2a", 0.1008, 0.2591, 0.2776], ["C", "2a", 0.1071, 0.0635, 0.3258], ["C", "2a", 0.1123, 0.6304, 0.6208], ["C", "2a", 0.1175, 0.8255, 0.6704], ["C", "2a", 0.1258, 0.8275, 0.0545], ["C", "2a", 0.2183, 0.4852, 0.9509], ["C", "2a", 0.221, 0.5611, 0.5592], ["C", "2a", 0.2507, 0.2929, 0.9084], ["C", "2a", 0.2824, 0.5452, 0.0629], ["C", "2a", 0.3454, 0.1626, 0.9799], ["C", "2a", 0.3557, 0.4612, 0.6382], ["C", "2a", 0.3873, 0.4178, 0.1414], ["C", "2a", 0.4122, 0.2209, 0.0966], ["C", "2a", 0.447, 0.3713, 0.563], ["C", "2a", 0.4992, 0.0751, 0.1721], ["H", "2a", 0.0037, 0.8687, 0.4065], ["H", "2a", 0.0161, 0.0185, 0.7542], ["H", "2a", 0.0472, 0.735, 0.0459], ["H", "2a", 0.1126, 0.9444, 0.0994], ["H", "2a", 0.1311, 0.8719, 0.9792], ["H", "2a", 0.1527, 0.5717, 0.9022], ["H", "2a", 0.1717, 0.3028, 0.2446], ["H", "2a", 0.1761, 0.4637, 0.4991], ["H", "2a", 0.1819, 0.9759, 0.325], ["H", "2a", 0.192, 0.9138, 0.6696], ["H", "2a", 0.2076, 0.2553, 0.8318], ["H", "2a", 0.2493, 0.6791, 0.5212], ["H", "2a", 0.3275, 0.3499, 0.6824], ["H", "2a", 0.3659, 0.0362, 0.9521], ["H", "2a", 0.3983, 0.2533, 0.521], ["H", "2a", 0.422, 0.7194, 0.3271], ["H", "2a", 0.4427, 0.7359, 0.694], ["H", "2a", 0.4557, 0.4732, 0.5062], ["H", "2a", 0.4889, 0.4463, 0.8574], ["O", "2a", 0.2548, 0.7248, 0.1128], ["O", "2a", 0.4157, 0.811, 0.3724], ["O", "2a", 0.451, 0.4757, 0.2457], ["N", "2a", 0.4369, 0.6136, 0.7194]]}}, "values": {"formation_energy_eV_per_atom": -0.177, "energy_above_hull_meV_per_atom": 182, "cohesive_energy_eV_per_atom": 4.9, "band_gap_eV": 2.37, "gap_is_direct": false, "least_direct_gap_eV": 2.39, "density_g_per_cm3": 1.36, "volume_Å3_per_atom": 8.72, "magnetic_order": "none", "covalent_groups_of_non_metals_per_formula_unit": {"C17H19NO3": 1}, "dimensions_of_bonding": 0, "is_polar": true, "nearest_neighbours_Å": {"H–O": 0.99, "H–N": 1.03, "C–H": 1.08, "C–O": 1.28, "C–C": 1.37}, "neighbours": {"C1, C2, C3, C4, C6, C8, C10 and C12": "1 H at 1.08 to 1.09 Å and 2 C at 1.37 to 1.42 Å (C–C–C 120 to 121°)", "C5 and C15": "3 C at 1.40 to 1.50 Å", "C7": "3 H (2 at 1.09 and 1 at 1.10 Å) and 1 O at 1.42 Å", "C9": "2 H at 1.09 and 1.10 Å (106° apart) and 2 C at 1.50 and 1.53 Å (C–C–C 115°)", "C11 and C14": "1 O at 1.28 to 1.36 Å and 2 C at 1.38 to 1.44 Å", "C13": "1 H at 1.09 Å, 1 N at 1.45 Å and 2 C at 1.53 and 1.54 Å", "C16": "2 H at 1.09 and 1.10 Å (107° apart), 1 O at 1.40 Å and 1 C at 1.54 Å (O–C–C 114°)", "C17": "1 H at 1.09 Å, 1 N at 1.31 Å and 1 C at 1.41 Å (N–C–C 123°)", "H1, H2, H3, H4, H5, H6, H7, H8, H9, H10, H11, H12, H13, H14, H15, H18 and H19": "1 C at 1.08 to 1.10 Å", "H16": "1 O at 0.99 Å, facing 1 O at 1.70 Å (O–H···O 170°)", "H17": "1 N at 1.03 Å, facing 1 O at 1.74 Å (N–H···O 137°)", "O1": "2 C at 1.36 and 1.42 Å (116° apart)", "O2": "1 H at 0.99 Å and 1 C at 1.40 Å", "O3": "1 C at 1.28 Å", "N": "1 H at 1.03 Å and 2 C at 1.31 and 1.45 Å (C–N–C 124°)"}, "lowest_mixture_of_other_formulas": [{"formula": "C", "share_of_atoms": 0.362}, {"formula": "CH4", "space_group": "I-43m", "share_of_atoms": 0.312, "formation_energy_eV_per_atom": -0.258, "structure_is_from": "the Materials Project"}, {"formula": "NH3·H2O", "space_group": "Pbca", "share_of_atoms": 0.175, "formation_energy_eV_per_atom": -0.675}, {"formula": "H2O", "space_group": "R-3", "share_of_atoms": 0.15, "formation_energy_eV_per_atom": -1.067, "structure_is_from": "the Materials Project"}], "energy_above_that_mixture_meV_per_atom": 182}, "measured": ["Measured at 100 K: a = 9.774 Å, b = 6.516 Å, c = 11.953 Å and β = 105.73° (Karmakar and Khanra, CrystEngComm, 2014; COD 7213791). The relaxed volume is 4.8% smaller. In the measured cell, the relaxed fractional coordinates put every atom but H within 0.16 Å of its measured place, and every H within 0.31 Å. A measured place of H is often rough, above all where it was found with X-rays, which hardly see H and put it too near the atom that it is bonded to."], "notes_on_the_results": {"notes": ["DFT reaches this structure both by itself and after a learned potential has taken the relaxation's first steps. No distortion of lower symmetry was looked for, except any that an order of spins or orbitals brings, so the crystal may be unstable against one.", "The strongest bonds, judged by their lengths, form separate C₁₇H₁₉O₃N groups, and the shortest contact between those is H–O at 1.70 Å. Between atoms other than H it is O–O at 2.68 Å.", "No moments survive from a start with parallel spins.", "The band gap is indirect, from the zone-boundary point k = (0.5, 0.5, −0.5) to the zone-boundary point k = (0.5, 0, 0). The least direct gap lies at a point near k = (0.5, 0.42, −0.5). Here k is in the reciprocal axes of the conventional cell."]}, "run_times": {"relaxation_and_ground_state": ["The learned potential PET-MAD, first guess at the structure, which DFT may not use (80 atoms): 69 s on 4 vCPUs (AMD EPYC).", "r²SCAN+rVV10 single point, 2 runs (80 atoms, spin-polarised): 21 s (12 k-points) and 29 s (18 k-points) on 16 vCPUs.", "r²SCAN+rVV10 relaxation, 3 runs (80 atoms): from 32 s (60 k-points, 2 steps) to 49 s (12 k-points, 14 steps) on 16 vCPUs (AMD EPYC), summing to 2.1 min.", "r²SCAN+rVV10 single point with band energies, 2 runs (80 atoms, 18 k-points): 38 s (bands at 46 k-points) and 38 s (bands at 51 k-points) on 16 vCPUs (AMD EPYC).", "Together these used 71 vCPU-minutes."]}}